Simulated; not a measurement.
{"formula": "C20H6F8N6O6", "space_group": "P-1", "property": "electric field gradients and quadrupole couplings", "method": {"name": "r²SCAN+rVV10", "program": "dft", "known_error": "In our tests on 74 crystals, 83 quadrupole couplings of various elements lay typically 10% from the measured ones, and within 25% four times in five, though small ones can be far off."}, "notes": ["The gradients are for atoms at rest. Vzz is the tensor's principal value of largest size. A coupling is the size of eQVzz/h, for the isotope's tabulated quadrupole moment Q (Stone, IAEA, INDC(NDS)-0833, 2021). A site's number counts its element's sites in the structure's order.", "Our tests had no ²H, and no ¹⁴N in a molecule. Where water or a CH₃, NH₃ or NH₄ group turns, a measured coupling is an average, and can be far smaller.", "The remaining notes are on the crystal's structure and ground state.", "In a crystal of molecules, the gap in r²SCAN+rVV10 was typically 35 to 45% narrower than by G₀W₀ in our tests."], "structure": {"cell": {"a": 7.022, "b": 8.297, "c": 9.289, "alpha": 89.7, "beta": 103.02, "gamma": 112.37}, "sites": [["C", "2i", 0.0297, 0.1472, 0.2878], ["C", "2i", 0.0217, 0.1994, 0.852], ["C", "2i", 0.0795, 0.2672, 0.4068], ["C", "2i", 0.175, 0.0788, 0.2669], ["C", "2i", 0.2212, 0.4638, 0.9647], ["C", "2i", 0.2366, 0.3953, 0.7388], ["C", "2i", 0.2743, 0.3176, 0.5091], ["C", "2i", 0.3706, 0.1315, 0.3673], ["C", "2i", 0.4195, 0.2496, 0.4884], ["C", "2i", 0.4206, 0.7508, 0.076], ["H", "2i", 0.3344, 0.8145, 1.0008], ["H", "2i", 0.4683, 0.8121, 0.1882], ["H", "2i", 0.4434, 0.2457, 0.9634], ["O", "2i", 0.1278, 0.9621, 0.1465], ["O", "2i", 0.2802, 0.5726, 0.0838], ["O", "2i", 0.3312, 0.4423, 0.6253], ["N", "2i", 0.08, 0.3032, 0.9742], ["N", "2i", 0.0921, 0.2348, 0.7296], ["N", "2i", 0.3055, 0.5185, 0.8493], ["F", "2i", 0.06, 0.6677, 0.5745], ["F", "2i", 0.1619, 0.9092, 0.8043], ["F", "2i", 0.3914, 0.7006, 0.4162], ["F", "2i", 0.5115, 0.0668, 0.3496]], "relaxed_in": "r²SCAN+rVV10", "starting_structure": "a measured one from the Crystallography Open Database"}, "values": {"sites": {"C1": {"Vzz_1e21_V_per_m2": 4.12, "asymmetry": 0.5}, "C2": {"Vzz_1e21_V_per_m2": -2.59, "asymmetry": 0.53}, "C3": {"Vzz_1e21_V_per_m2": 4.0, "asymmetry": 0.53}, "C4": {"Vzz_1e21_V_per_m2": 3.24, "asymmetry": 0.46}, "C5": {"Vzz_1e21_V_per_m2": 2.34, "asymmetry": 0.71}, "C6": {"Vzz_1e21_V_per_m2": -2.63, "asymmetry": 0.58}, "C7": {"Vzz_1e21_V_per_m2": 3.34, "asymmetry": 0.39}, "C8": {"Vzz_1e21_V_per_m2": 4.15, "asymmetry": 0.49}, "C9": {"Vzz_1e21_V_per_m2": 4.14, "asymmetry": 0.48}, "C10": {"Vzz_1e21_V_per_m2": 5.36, "asymmetry": 0.05}, "H1": {"Vzz_1e21_V_per_m2": 2.74, "asymmetry": 0.1, "isotope": "2H", "quadrupole_coupling_size_MHz": 0.189, "highest_NQR_line_MHz": 0.146}, "H2": {"Vzz_1e21_V_per_m2": 2.81, "asymmetry": 0.09, "isotope": "2H", "quadrupole_coupling_size_MHz": 0.194, "highest_NQR_line_MHz": 0.15}, "H3": {"Vzz_1e21_V_per_m2": 2.78, "asymmetry": 0.1, "isotope": "2H", "quadrupole_coupling_size_MHz": 0.192, "highest_NQR_line_MHz": 0.149}, "O1": {"Vzz_1e21_V_per_m2": 17.6, "asymmetry": 0.63, "isotope": "17O", "quadrupole_coupling_size_MHz": 10.9, "highest_NQR_line_MHz": 3.06}, "O2": {"Vzz_1e21_V_per_m2": 16.2, "asymmetry": 0.44, "isotope": "17O", "quadrupole_coupling_size_MHz": 10.0, "highest_NQR_line_MHz": 2.9}, "O3": {"Vzz_1e21_V_per_m2": 17.7, "asymmetry": 0.59, "isotope": "17O", "quadrupole_coupling_size_MHz": 11.0, "highest_NQR_line_MHz": 3.1}, "N1": {"Vzz_1e21_V_per_m2": -7.21, "asymmetry": 0.44, "Vzz_axis": "at 55° to its shortest bond (to C)", "isotope": "14N", "quadrupole_coupling_size_MHz": 3.56, "highest_NQR_line_MHz": 3.06}, "N2": {"Vzz_1e21_V_per_m2": -6.99, "asymmetry": 0.51, "Vzz_axis": "at 56° to its shortest bond (to C)", "isotope": "14N", "quadrupole_coupling_size_MHz": 3.45, "highest_NQR_line_MHz": 3.03}, "N3": {"Vzz_1e21_V_per_m2": -7.29, "asymmetry": 0.44, "Vzz_axis": "at 56° to its shortest bond (to C)", "isotope": "14N", "quadrupole_coupling_size_MHz": 3.6, "highest_NQR_line_MHz": 3.1}, "F1": {"Vzz_1e21_V_per_m2": 29.1, "asymmetry": 0.14}, "F2": {"Vzz_1e21_V_per_m2": 29.0, "asymmetry": 0.12}, "F3": {"Vzz_1e21_V_per_m2": 29.1, "asymmetry": 0.14}, "F4": {"Vzz_1e21_V_per_m2": 29.1, "asymmetry": 0.13}}}, "ground_state": {"method": "r²SCAN+rVV10", "program": "dft", "energy_above_hull_meV_per_atom": 334, "magnetic_order": "none"}, "notes_on_the_results": {"notes": ["By Löwdin's projections, N1's p orbital along the axis of Vzz holds 1.58 electrons, and the two across it 1.19 each on average; N2's p orbital along the axis of Vzz holds 1.58 electrons, and the two across it 1.22 each on average; N3's p orbital along the axis of Vzz holds 1.58 electrons, and the two across it 1.20 each on average. These counts move charge from anions to cations, so they compare only between sites with like neighbours, and to about 0.03 electron. In our tests such counts followed large changes of a gradient, but not always those of about 10%.", "The remaining notes are on the crystal's structure and ground state.", "Its volume ends 6% smaller than in the measured structure from which it began. The calculation leaves out thermal and zero-point expansion."]}, "run_times": {"this_property": ["r²SCAN+rVV10 single point with electric field gradients (46 atoms, 90 k-points): 35 s on 16 vCPUs (Intel Xeon).", "r²SCAN+rVV10 single point (46 atoms, 90 k-points): 45 s on 16 vCPUs (Intel Xeon).", "Together these used 21 vCPU-minutes."]}}